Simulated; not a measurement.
{"formula": "Ce3Pd3Bi4", "space_group": "I-43d", "property": "sound speeds, the Debye temperature, and rough estimates of the thermal conductivity", "method": {"name": "Christoffel's equation for sound, starting from the crystal as relaxed in BEEF-vdW", "program": "VASP 6.6.1", "run_in": "BEEF-vdW", "by_quantity": ["Debye temperature, longitudinal speed of sound, transverse speed of sound: BEEF-vdW, from the elastic constants"], "in_general": "The elastic constants, from strained cells in the ground state's own method, give the speeds and the Debye temperature. Cahill's model gives the conductivity of a glass, and Slack's formula a rough one for the crystal, with no scattering calculated and the anharmonicity guessed from Poisson's ratio. In our test on 51 measured crystals, with r²SCAN's elastic constants, Slack's was typically off by a factor of 2.6, either way. The ground state's own program gives the stresses. Our own scripts fit the elastic constants to them, and apply the published formulas."}, "structure": {"cell": {"a": 10.17}, "sites": [["Ce", "12a", 0.375, 0, 0.25], ["Pd", "12b", 0.875, 0, 0.25], ["Bi", "16c", 0.0867, 0.0867, 0.0867]], "relaxed_in": "BEEF-vdW", "starting_structure": "a calculated one from the Materials Project"}, "values": {"longitudinal_sound_speed_of_a_polycrystal_in_km/s": 3.27, "shear_sound_speed_of_a_polycrystal_in_km/s": 1.7, "Debye_mean_of_the_sound_speeds_in_km/s": 1.9, "highest_sound_speed_in_any_direction_in_km/s": 3.29, "lowest_sound_speed_in_any_direction_in_km/s": 1.64, "acoustic_impedance_of_a_polycrystal_in_MRayl": 32.5, "Debye_temperature_from_the_elastic_constants_in_K": 190, "least_lattice_thermal_conductivity_at_300_K_by_Cahill's_model_in_W/(m_K)": 0.41, "lattice_thermal_conductivity_at_300_K_by_Slack's_formula_in_W/(m_K)": 1.3}, "notes_on_the_results": {"notes": ["Sound, from the elastic constants by VASP's BEEF-vdW: in a polycrystal 3.27 km/s lengthwise and 1.70 in shear, from a bulk modulus of 68.0 GPa, a shear modulus of 28.6 GPa and a density of 9.95 g/cm³. Its acoustic impedance is 32.5 MRayl.", "The three waves' speeds in km/s are 3.23, 1.73 and 1.73 along a. Over all directions they range from 1.64 to 3.29.", "Debye temperature: 190 K, from a mean speed of 1.90 km/s, which is over the single crystal's directions and weights the slowest waves most.", "Cahill's model gives 0.41 W/(m K) at 300 K for the conductivity that its lattice would have as a glass, which is roughly the least that it could have.", "Slack's formula gives 1.3 W/(m K) at 300 K, for 20 atoms in the primitive cell and a Grüneisen parameter of 1.87, which is only guessed from Poisson's ratio, 0.32. No scattering of phonons was calculated."]}, "run_times": {"this_calculation": ["The learned potential PET-OMat, finite-difference Hessian to precondition DFT's relaxation, 2 runs (20 atoms): 13 s each on 4 vCPUs (AMD EPYC).", "VASP, BEEF-vdW relaxation in a fixed cell for the elastic constants, 2 runs (20 atoms, 7×7×7 k-mesh, 3 steps): 1.7 to 2.7 h each on 32 vCPUs (AMD EPYC).", "Together these used 142 vCPU-hours."]}}